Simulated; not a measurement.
{"formula": "RhCu3", "space_group": "Cmmm", "property": "electric field gradients and quadrupole couplings", "method": {"name": "r²SCAN", "program": "dft", "known_error": "In our tests on 74 crystals, none a known magnet or with a U, 83 quadrupole couplings lay typically 10% from the measured ones, but small ones can be far off, and in four salts with nearly degenerate d orbitals Fe's Mössbauer splittings were mostly 1.6 to 3 times too large."}, "notes": ["The gradients are for atoms at rest. Vzz is the tensor's principal value of largest size. A coupling is the size of eQVzz/h, for the isotope's tabulated quadrupole moment Q (Stone, IAEA, INDC(NDS)-0833, 2021). A site's number counts its element's sites in the structure's order.", "The gradients are those of the magnetic state, whose order, uneven filling of the orbitals or slight distortion can give a site a gradient or an asymmetry that the structure's symmetry forbids. Where it makes a site's atoms differ, the largest is given. An NQR line leaves out the hyperfine field of that order, which would split it."], "caution": "Some of these results are doubtful; see the notes after them.", "values": {"sites": {"Rh": {"Vzz_1e21_V_per_m2": 3.43, "asymmetry": 0.6}, "Cu1": {"Vzz_1e21_V_per_m2": -2.49, "asymmetry": 0.36, "Vzz_axis": "along a (towards a neighbouring Rh)", "isotope": "63Cu", "quadrupole_coupling_size_MHz": 13.2, "highest_NQR_line_MHz": 6.76}, "Cu2": {"Vzz_1e21_V_per_m2": 1.38, "asymmetry": 0.57, "Vzz_axis": "along c (towards a neighbouring Cu)", "isotope": "63Cu", "quadrupole_coupling_size_MHz": 7.32, "highest_NQR_line_MHz": 3.86}}}, "structure": {"cell": {"a": 5.234, "b": 7.15, "c": 2.603}, "sites": [["Rh", "2a", 0, 0, 0], ["Cu", "2b", 0.5, 0, 0], ["Cu", "4f", 0.25, 0.25, 0.5]], "relaxed_in": "r²SCAN", "starting_structure": "a calculated one from the Alexandria database"}, "ground_state": {"method": "r²SCAN", "program": "dft", "energy_above_hull_meV_per_atom": 31, "magnetic_order": "antiferromagnetic", "kind_of_order_is_decided_in_this_method": false}, "notes_on_the_results": {"notes": ["By Löwdin's projections, Cu1's d orbitals hold 9.80 electrons, and dxy + dx²−y² − (dxz + dyz)/2 − dz² is +0.03, with z along the axis of Vzz; Cu2's d orbitals hold 9.74 electrons, and dxy + dx²−y² − (dxz + dyz)/2 − dz² is +0.02, with z along the axis of Vzz. These counts move charge from anions to cations, so they compare only between sites with like neighbours, and to about 0.03 electron. A positive imbalance makes Vzz more positive, but uneven p orbitals, which aren't counted, often outweigh it.", "At Rh, a coarser mesh of k-points may change the gradient by up to a quarter, or by 0.04 × 10²¹ V/m² where it is small.", "The remaining notes are on the crystal's structure and ground state.", "Another structure of this formula, one from Alexandria in space group Pnma, lies 21 meV per atom below the crystal.", "The magnetic order is undecided, since the lowest states are too close to rank with confidence. Only some starts reach its moments, and DFT often gives such a metal moments that the real one lacks, so this one's may not be real."]}, "run_times": {"this_property": ["r²SCAN single point with electric field gradients, 2 runs (8 atoms, spin-polarised): 41 s (1,944 k-points) and 84 s (3,872 k-points) on 16 vCPUs.", "r²SCAN single point (8 atoms, 2,280 k-points, spin-polarised): 88 s on 16 vCPUs (Intel Xeon).", "Together these used 57 vCPU-minutes."]}}